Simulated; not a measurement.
{"compound": "In(C8H7F3NO2)3", "formula": "C24H21F9InN3O6", "g_per_mol": 733.3, "ligands_with_charges_guessed_from_their_bond_lengths": {"C8H7F3NO2": "Cc1nc(C=C([O-])C(F)(F)F)oc1C, bound by 1 N and 1 O in the start"}, "crystal": "This packing is hypothetical. The start is the measured structure of Al(C8H7F3NO2)3 (at 293 K, Czympiel et al., 2015, doi:10.1021/ic502549m; COD 4341940), with its Al replaced by In. A real crystal of the compound, if there is one, may pack or join in another way, which would probably make it less volatile. As it's used here, it's in Pbca and is made of molecules, with 8 C24H21F9InN3O6 in a primitive cell.", "method": "Plane-wave PAW DFT in VASP 6.6.1, at 520 eV, without spin–orbit coupling. rev-vdW-DF2 relaxed the crystal, with its cell and in its starting symmetry unless a mode at Γ proved clearly unstable, and the free molecule. r²SCAN-D4, r²SCAN+rVV10 and, in all but the dearest crystals, PBE0-D4 are single points on those structures. The compound is taken to stay this crystal and to evaporate whole: melting, other crystal forms, the loss of a ligand and decomposition weren't calculated, so a value doesn't show that it can be sublimed. Each molecule is in a cube that keeps it over 9 Å from its images, with a dipole correction. The crystal's k-mesh is 1×1×1 for its energies, in a primitive cell of 16.3×18.0×18.4 Å, and repeats over at least 10.5 Å for its relaxation. PBE0's exact exchange is cut off at 7 Å in both phases. No larger or smaller molecule was tried in the vapour. Its vibrations weren't calculated, so it has no vapour pressure, and the crystal's stability is untested.", "known_errors": ["In a check against measurements, rev-vdW-DF2 met our marks for enthalpies and temperatures, but missed our mark for changes between like compounds. They're mostly halides, carbonyls, cyclopentadienyls and β-diketonates, with no amide or alkoxide. Some vibrations, single points and gases' shapes were redone after its first scores.", "On 69 measured crystals the enthalpy's mean error was 13% in rev-vdW-DF2, 13% in r²SCAN-D4, 19% in r²SCAN+rVV10 and 11% in PBE0-D4, with biases of +8%, +3%, +17% and +3%. Part of that is the measurements', as two of one compound differ by 13% on average, in the 39 that have several. In rev-vdW-DF2 the change between 92 like pairs was off by 14 kJ/mol (81% of its mean size), with the right sign in 40 of the 53 changes of 10 kJ/mol or more.", "On 29, the kelvins at which a measured pressure is reached were off by 8%, 12%, 8% and 12%, in that order of methods, and the pressures by a mean 1.0, 1.6, 1.0 and 1.7 powers of ten. For the 16 metal-organics, hypothetical packings included, log10 of the calculated pressure over the measured one averaged +1.2, +1.9, +0.1 and +2.4, and 9 M(acac)3's entropies of sublimation were 12 to 20% too high, which r²SCAN+rVV10's high enthalpies offset.", "Hypothetical packings were off by 24% in 25 enthalpies and 15% in 6 temperatures, in rev-vdW-DF2. The worst temperature, ZrBr4's, was off by -44%.", "A second DFT program, our DFT code, repeated 44 early crystals' static energies on the same structures. It differed by a mean 1.5% in r²SCAN+rVV10, but was always lower in rev-vdW-DF2: by 4 to 7% for compounds with carbon, and by up to 18% for halides.", "In small crystals, 680 eV (six tested) or finer grids (five) moved the static energies by 0.6% at most. Another 3 Å on the least vacuum and the mesh's least repeat (eleven) moved them by up to 0.3%, or 2% in SbI3. A larger cell for the vibrations moved six crystals' entropies by up to 1.6%, and their lowest optical modes by up to 7%, but in 39 whose first cell had forces of over 0.04 eV/Å it moved the entropy by up to 6%, and in 17 of those a low mode by 10 to 58%. ", "For a random 30 early molecules of over 35 atoms, a longer search of the gas's shapes, from another seed, gained at most 0.6 kJ/mol (0.3% of the static energy). "], "spin": {"net_unpaired_electrons": "0", "about": "No other spin of the crystal's own molecule was calculated."}, "sublimation": [{"change": "In(C8H7F3NO2)3, crystal → In(C8H7F3NO2)3, gas", "static_energy_kJ_per_mol": {"rev-vdW-DF2": 171.1, "r²SCAN-D4": 160.6, "r²SCAN+rVV10": 190.2, "PBE0-D4": 146.5, "range": "43.7 kJ/mol, 26% of their mean size"}, "enthalpy_at_298_K_kJ_per_mol_guessed_as_2RT_less": {"rev-vdW-DF2": 166.2, "r²SCAN-D4": 155.6, "r²SCAN+rVV10": 185.2, "PBE0-D4": 141.6, "range": "43.6 kJ/mol, 27% of their mean size"}}], "parts_of_the_first_static_energy_kJ_per_mol": {"parting_the_rigid_molecules_in_rev-vdW-DF2": 187.2, "their_relaxing_in_the_gas_in_rev-vdW-DF2": -16.1, "the_D4_term_of_r²SCAN-D4": 104.1, "the_D4_term_of_PBE0-D4": 168.4}, "in_rev-vdW-DF2": {"mean_bonds_Å": {"relaxed_crystal": {"In–O": 2.176, "In–N": 2.242}, "gas": {"In–O": 2.167, "In–N": 2.245}}, "crystal": {"density_g_per_cm3": 1.803, "short_contacts_between_molecules_Å": {"C···H": 2.61, "F···H": 2.38, "O···H": 2.52}, "space_group": "Pbca", "hall_symbol": "-P 2ac 2ab", "cell_Å_and_degrees": [16.315, 17.986, 18.408, 90.0, 90.0, 90.0], "fractional_sites": "In 0.2203 0.6188 0.2169; F 0.0018 0.5069 0.3993; F 0.0537 0.6019 0.4588; F 0.1324 0.5083 0.4273; F 0.1035 0.4529 0.0353; F 0.1983 0.5137 0.9760; F 0.2196 0.3974 0.0075; F 0.2434 0.8810 0.3692; F 0.2563 0.7781 0.4328; F 0.1397 0.8036 0.3785; O 0.9970 0.7472 0.2339; O 0.3925 0.4342 0.2200; O 0.3661 0.8070 0.1380; O 0.1444 0.5568 0.2931; O 0.1895 0.5534 0.1223; O 0.2382 0.6938 0.3092; N 0.1059 0.6846 0.1956; N 0.3193 0.5364 0.2365; N 0.3067 0.6985 0.1609; C 0.0433 0.6520 0.3150; C 0.2851 0.4513 0.1334; C 0.2883 0.8033 0.2482; C 0.0517 0.6919 0.2491; C 0.3283 0.4756 0.1960; C 0.3179 0.7678 0.1846; C 0.0188 0.7755 0.1661; C 0.4261 0.4723 0.2788; C 0.3870 0.7584 0.0821; C 0.0858 0.7373 0.1424; C 0.3811 0.5351 0.2892; C 0.3501 0.6920 0.0956; C 0.0888 0.5900 0.3317; C 0.2226 0.4910 0.1018; C 0.2518 0.7646 0.3039; C 0.9672 0.8355 0.1359; C 0.4991 0.4400 0.3140; C 0.4425 0.7854 0.0243; C 0.1326 0.7443 0.0734; C 0.3915 0.5949 0.3442; C 0.3516 0.6229 0.0515; C 0.0701 0.5518 0.4043; C 0.1867 0.4632 0.0304; C 0.2233 0.8076 0.3707; H 0.9977 0.6726 0.3534; H 0.3060 0.3998 0.1085; H 0.2984 0.8630 0.2529; H 0.9989 0.8625 0.0903; H 0.9547 0.8784 0.1769; H 0.9076 0.8142 0.1166; H 0.4923 0.3796 0.3210; H 0.5082 0.4654 0.3676; H 0.5554 0.4504 0.2821; H 0.4704 0.7373 0.9972; H 0.4920 0.8199 0.0472; H 0.4100 0.8185 0.9831; H 0.1359 0.6903 0.0451; H 0.1961 0.7626 0.0829; H 0.1039 0.7848 0.0367; H 0.4037 0.6488 0.3178; H 0.4431 0.5818 0.3804; H 0.3355 0.6017 0.3769; H 0.2913 0.6119 0.0271; H 0.3687 0.5743 0.0844; H 0.3962 0.6278 0.0072"}, "gas": {"In(C8H7F3NO2)3": {"search": "The learned potential OrbMol-v2 relaxed 24 shaken starts, with any groups turned, and no other isomer tried. DFT relaxed the shape that it has in the crystal's start, and the potential's lowest. The first ended lower, by 0.9 kJ/mol.", "ligand_atoms_at_bonding_distance": "In has 3 N and 3 O", "dipole_D": 8.69, "structure_Å": "In -0.203 -0.132 -0.029; F -0.654 3.397 3.387; F 1.521 3.691 3.465; F 0.647 1.778 4.099; F -3.329 2.684 -2.200; F -3.762 0.839 -3.308; F -5.160 1.552 -1.769; F 4.965 -1.779 0.804; F 3.741 -1.504 2.607; F 4.205 0.216 1.323; O 2.682 2.888 -1.208; O -3.873 -1.353 1.941; O 1.623 -3.287 -2.431; O -0.317 1.374 1.506; O -1.785 0.554 -1.335; O 1.565 -0.802 1.065; N 1.126 1.313 -1.106; N -1.824 -1.137 1.128; N 0.258 -1.942 -1.309; C 1.641 2.660 0.933; C -3.726 0.023 -0.006; C 2.660 -2.091 -0.642; C 1.781 2.243 -0.414; C -3.099 -0.790 0.973; C 1.510 -2.387 -1.413; C 2.557 2.334 -2.477; C -3.015 -2.089 2.754; C 0.351 -3.418 -2.982; C 1.599 1.369 -2.422; C -1.754 -1.956 2.262; C -0.490 -2.597 -2.298; C 0.633 2.222 1.757; C -3.050 0.612 -1.046; C 2.600 -1.350 0.517; C 3.430 2.881 -3.537; C -3.623 -2.800 3.899; C 0.205 -4.364 -4.109; C 1.052 0.507 -3.504; C -0.471 -2.519 2.760; C -1.950 -2.381 -2.485; C 0.546 2.780 3.176; C -3.837 1.428 -2.070; C 3.886 -1.113 1.310; H 2.355 3.395 1.297; H -4.798 0.174 0.096; H 3.604 -2.522 -0.967; H 3.213 2.388 -4.494; H 4.494 2.719 -3.302; H 3.277 3.965 -3.662; H -4.111 -2.096 4.591; H -2.849 -3.346 4.453; H -4.384 -3.522 3.564; H -0.840 -4.391 -4.443; H 0.504 -5.384 -3.818; H 0.831 -4.066 -4.966; H -0.049 0.493 -3.461; H 1.407 -0.533 -3.422; H 1.355 0.886 -4.489; H 0.021 -3.131 1.987; H -0.645 -3.151 3.641; H 0.234 -1.719 3.033; H -2.162 -1.382 -2.894; H -2.486 -2.461 -1.526; H -2.363 -3.133 -3.171"}}}, "run_times": ["r²SCAN single point on a molecule, to choose its spin, in VASP (64 atoms): 166 s on 16 vCPUs (AMD EPYC).", "rev-vdW-DF2 relaxation of a crystal and its cell in VASP, 4 runs (512 atoms): 9,301 to 18,759 s each on 32 vCPUs (AMD EPYC, Intel Xeon).", "single points on a crystal, up to r²SCAN+rVV10, in VASP (512 atoms): 3,651 s on 32 vCPUs (AMD EPYC).", "single points on a crystal, up to PBE0, in VASP (512 atoms): 24,984 s on 32 vCPUs (AMD EPYC).", "rev-vdW-DF2 single point on a molecule in its crystal's shape, in VASP (64 atoms): 478 s on 16 vCPUs (AMD EPYC).", "a search of a molecule's shapes, with the learned potential OrbMol-v2 (64 atoms): 186 s on 8 vCPUs (AMD EPYC).", "rev-vdW-DF2 relaxation of a molecule in VASP, 2 runs (64 atoms): 1,865 to 3,519 s each on 16 vCPUs (AMD EPYC).", "single points on a molecule, up to r²SCAN+rVV10, in VASP (64 atoms): 1,029 s on 16 vCPUs (AMD EPYC).", "single points on a molecule, up to PBE0, in VASP (64 atoms): 2,169 s on 16 vCPUs (Intel Xeon)."]}